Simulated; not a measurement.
{"formula": "Co3Ge", "space_group": "Cmcm", "property": "magnetocrystalline anisotropy and orbital moments", "method": {"name": "r²SCAN with spin–orbit coupling, in the projected form, by second variation, summed by tetrahedra, without the spins' canting", "program": "dft", "known_error": "On 20 ferromagnetic metals in our tests, given their measured structures and orders, it had the measured easy direction for 16 and the anisotropy constant within a factor of two for 10, but another order can reverse its sign. r²SCAN has no unique form for spins that can tilt. On 60 random magnets with small cells, in the DFT code but with smearing, older PAW data and coarser k-meshes, the spin–orbit part in its multicollinear form, which we trust less, differed from the projected form's by a median of 21%, and had the other sign for 6."}, "notes": ["The anisotropy field is 2K/M, the magnetic hardness is √(K/μ₀M²), and the bound on the energy product is for a coercivity as large as that field.", "The anisotropy is for 0 K, and includes the dipolar energy. We haven't tested the orbital moments against measurements.", "An element's sites are numbered as they come in the structure.", "The remaining notes are on the crystal's structure and ground state.", "r²SCAN puts the magnetic metals Cr, Fe and Co too low in energy beside many of their compounds, so one that has been made can seem unstable, most of all where that element is among its competing phases.", "r²SCAN can give a metal moments that are too large, or that the real one lacks, and can choose the wrong order."], "values": {"anisotropy_constant_MJ_per_m3": 0.45, "anisotropy_energy_meV_per_magnetic_atom": 0.042, "easy_axis": "c", "hard_axis": "b", "direction_is_clear_of_the_k_point_error": true, "anisotropy_field_T": 1.0, "magnetic_hardness_parameter": 0.69, "bound_on_the_energy_product_kJ_per_m3": 236, "spin_magnetisation_T": 1.09, "orbital_moments_μB": {"spins along c": {"Co1": 0.086, "Co2": 0.046}, "spins along a": {"Co1": 0.076, "Co2": 0.038}}}, "structure": {"cell": {"a": 6.019, "b": 7.812, "c": 3.842}, "sites": [["Co", "4c", 0, 0.1068, 0.25], ["Co", "8g", 0.2311, 0.3816, 0.25], ["Ge", "4c", 0, 0.6532, 0.25]], "relaxed_in": "r²SCAN", "starting_structure": "a calculated one from the Open Quantum Materials Database"}, "ground_state": {"method": "r²SCAN", "program": "dft", "energy_above_hull_meV_per_atom": 60, "magnetic_order": "ferromagnetic"}, "notes_on_the_results": {"notes": ["Spin–orbit coupling is added to the collinear state by second variation. In r²SCAN the spin moments within atomic spheres are Co1 1.99, Co2 1.28 μB.", "The easiest direction is c. Spins along a cost 0.042 meV per magnetic atom more, and along b, the hardest, 0.067. The barrier between the first two is K = 0.45 MJ/m³, to within about 0.02 from the k-points and how they are summed.", "In meV per magnetic atom, the energy along a less that along c is made of +0.0347 from spin–orbit coupling in second variation with smearing, +0.0041 from removing the smearing and +0.0032 from the dipolar fields between the atoms (without a sample's shape). Half the change in each element's spin–orbit energy is Co +0.0300, Ge +0.0051. That splits what two elements cause together equally between them, and would add up to the first part if second order were exact.", "Orbital moments are means over a site's atoms, projected on orthogonalised (Löwdin) atomic orbitals, in second variation, and positive where parallel to the atom's spin.", "The dipolar part is summed over the spin density of the run without spin–orbit coupling. It leaves out each atom's field on itself, taking an atom to be all the points that lie nearest to it. With touching spheres as the atoms, it would be +0.0030 meV per magnetic atom, in place of +0.0032.", "In its projected form, r²SCAN sees the spin density only along the direction that is being tested, so a tilt of the spins away from that direction has no exchange field. Symmetry lets the spins cant when they lie along some of these directions. The projected form leaves out the energy of that canting, which can exceed the whole anisotropy, and reverse its sign.", "The finest k-mesh has 3,456 points. The directions' energies are summed on it by tetrahedra, which have no smearing but converge more slowly with the k-mesh. The density, the spin and orbital moments and the elements' shares have a Gaussian smearing of 0.1 eV. The PAW data and the cutoff, of 561 eV, are the defaults of the DFT code.", "The remaining notes are on the crystal's structure and ground state.", "Another structure of this formula, one built by analogy with a form of Fe₃Ge, in space group Fm-3m, lies 25 meV per atom below the crystal."]}, "run_times": {"this_property": ["r²SCAN single point (8 atoms, 432 k-points, spin-polarised): 31 s on 4 vCPUs (Intel Xeon).", "NumPy and SciPy, dipolar sum over the spin density: 4 s on 4 vCPUs (Intel Xeon).", "r²SCAN single point with force-theorem magnetic anisotropy, continued from the converged state (8 atoms, 432 k-points, 3,456-point k-mesh for the non-self-consistent bands, spin-polarised): 4.6 min on 4 vCPUs (Intel Xeon).", "Together these used 21 vCPU-minutes."]}}